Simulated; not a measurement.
{"material": "amorphous Si₆₁Ca₃₉ oxynitride with 45% N", "family": "silicate glasses and oxynitrides", "design": {"base": "Si", "second": "Ca", "second_percent": 39, "third": null, "third_percent": 0, "fourth": null, "fourth_percent": 0, "nitrogen": 45}, "nominal_atomic_percent": {"Ca": 16.85, "N": 25.56, "O": 31.23, "Si": 26.36}, "method": "The learned potential PET-MAD-S 1.6 cooled 6 melts of about 102 atoms (starting temperature 3400 to 4100 K) at 75 to 91 K/ps, with its pressure corrected to DFT's, to 45% of their starting temperature, and then to 300 K in a few ps. r²SCAN+rVV10 then relaxed each glass's atoms and volume at 0 K. Springs kept the hot anions from pairing. So fast a quench leaves more disorder than a real glass has, and the composition may really crystallise or unmix. VASP then calculated the cells in r²SCAN+rVV10 at one k-point, without spin. A learned potential proposes how the ions follow a strain or a field, and directions in which it slides are pinned. That can leave one cell's modulus a fifth too high. The moduli are Voigt's averages, an upper bound. Neighbours are counted within 1.32 times the cation's usual distance to its three nearest anions, and their means are over the cations. The mean bond length averages each kind of bond's median. The formation energy is from the elements' crystals and molecules, with no correction. The electrons' responses are plain r²SCAN's. The spectrum is of independent electrons on a finer mesh, with the empty bands raised by HSE06's shift. Tauc's line is fitted where α is 30,000 to 200,000 per cm, and no gap is given where it ends well below the cells' lowest transitions. The index is at 633 nm, from ε∞ in a finite field, with that spectrum's dispersion.", "check_against_measurements": {"summary": "Against measurements on dense films and bulk glasses of oxides and oxynitrides, this method's mean error, and its root-mean-square error in a change, were: density 1% low and 5% (45 cases); Young's modulus 18% low and 21% (29 cases); index 1% high and 3% (34 cases); dielectric constant κ 3% low and 37% (76 cases); Tauc gap 13% low and 23% (31 cases, and 1 with no value). Over amorphous materials of all sorts, they were 1% high and 2% for 50 bond lengths, and 1% high and 13% for 53 coordination numbers. No formation energy or thermal conductivity was compared.", "properties": {"density": {"bar": "met", "least_change_taken_as_resolved": "12%"}, "Young's modulus": {"bar": "missed, with an error in a change of 21% (23% among films), against a bar of 11% and 64% for predicting no change", "least_change_taken_as_resolved": "26%"}, "refractive index": {"bar": "missed, with an error in a change of 4.1% among films, against a bar of 3.5% and 19% for predicting no change", "least_change_taken_as_resolved": "7%"}, "dielectric constant κ": {"bar": "missed, with an error in a change of 37% (45% among films), against a bar of 15% and 90% for predicting no change", "least_change_taken_as_resolved": "45%"}, "Tauc gap": {"bar": "missed, with an error in a change of 23%, against a bar of 9% and 39% for predicting no change", "least_change_taken_as_resolved": "26%"}, "mean bond length": {"bar": "missed, with an error in a change of 2.7% among films, against a bar of 2% and 22% for predicting no change", "least_change_taken_as_resolved": "4%"}, "mean coordination number": {"bar": "missed, with an error in a change of 13% (15% among films), against a bar of 10% and 69% for predicting no change", "least_change_taken_as_resolved": "17%"}}}, "density_g_per_cm3": {"mean": 2.894, "standard_error": 0.02, "cells": 6}, "youngs_modulus_gpa": {"mean": 113.703, "standard_error": 3.992, "cells": 6}, "refractive_index": {"mean": 1.823, "standard_error": 0.007, "cells": 4}, "static_dielectric_constant": {"mean": 10.574, "standard_error": 0.468, "cells": 4}, "tauc_gap_ev": {"mean": 5.122, "standard_error": 0.062, "cells": 4}, "mean_coordination": {"mean": 4.799, "standard_error": 0.036, "cells": 6}, "mean_bond_length_angstrom": {"mean": 2.064, "standard_error": 0.007, "cells": 6}, "formation_energy_ev_per_atom": {"mean": -2.299, "standard_error": 0.003, "cells": 6}, "neighbours": {"Ca": {"N": {"number": 2.33, "median_distance_angstrom": 2.534}, "O": {"number": 3.718, "median_distance_angstrom": 2.403}}, "N": {"Ca": {"number": 1.538, "median_distance_angstrom": 2.534}, "Si": {"number": 2.314, "median_distance_angstrom": 1.709}}, "O": {"Ca": {"number": 2.005, "median_distance_angstrom": 2.403}, "Si": {"number": 1.482, "median_distance_angstrom": 1.659}}, "Si": {"N": {"number": 2.242, "median_distance_angstrom": 1.709}, "O": {"number": 1.758, "median_distance_angstrom": 1.659}}}, "spectrum": {"note": "Near and below the gap it includes the defect states that so fast a quench leaves.", "photon_energy_ev": [4.1, 4.6, 5.1, 5.6, 6.1, 6.6, 7.1, 7.6, 8.1], "epsilon_2": [0.002, 0.019, 0.062, 0.181, 0.483, 1.04, 1.686, 2.283, 2.806]}, "notes_on_the_results": {"remarks": ["HSE06's highest filled and lowest empty levels at Γ, which may be a defect's, lie 4.38, 3.96, 4.01, 4.26 eV apart in the cells. It puts the six levels on each side of the gap 1.00 eV further apart, on average, than r²SCAN does.", "Tauc's line is fitted to the cells' mean r²SCAN spectrum of independent electrons, raised by that much, where α is 30,000 to 200,000 cm⁻¹. α first reaches 10,000 cm⁻¹ at 5.30 eV and 100,000 cm⁻¹ at 6.35 eV.", "The cells' own indices are 1.809, 1.820, 1.817, 1.844, and those cells' mean density is 2.908 g/cm³."]}, "run_times": ["melt and quench on the learned potential PET-MAD-S 1.6, 4 runs (101 to 102 atoms): 6,969 to 6,998 s each on 4 vCPUs (AMD EPYC).", "r²SCAN+rVV10 relaxation in VASP, 6 runs (101 to 102 atoms): 262 to 401 s each on 16 vCPUs (AMD EPYC, Intel Xeon).", "r²SCAN response to a field in VASP, 4 runs (101 to 102 atoms): 748 to 1,937 s each on 16 vCPUs (AMD EPYC, Intel Xeon).", "r²SCAN+rVV10 force constants in VASP, 4 runs (101 to 102 atoms): 444 to 757 s each on 16 vCPUs (AMD EPYC).", "r²SCAN+rVV10 elastic constants in VASP, 6 runs (101 to 102 atoms): 584 to 2,048 s each on 16 vCPUs (AMD EPYC).", "HSE06 levels in VASP, 4 runs (101 to 102 atoms): 127 to 223 s each on 16 vCPUs (AMD EPYC).", "r²SCAN optical spectrum in VASP, 4 runs (101 to 102 atoms): 443 to 686 s each on 16 vCPUs (AMD EPYC).", "melt and quench on the learned potential PET-MAD-S 1.6 (with VASP's single points, to correct its pressure), 2 runs (102 atoms): 3,510 to 3,554 s each on 4 vCPUs (Intel Xeon)."]}